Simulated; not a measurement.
{"formula": "BaInPbH", "space_group": "P3m1", "property": "spin–orbit splittings at the band edges", "method": {"name": "r²SCAN with spin–orbit coupling", "program": "dft", "known_error": "In our tests on 11 semiconductors with no atom heavier than tellurium, r²SCAN's split-off energies were typically 5% under the measured ones (in Carrier and Wei, arXiv:cond-mat/0403409), while its gaps are usually too narrow, and its spin splittings have had only one test against measurement (Sakano et al., arXiv:1205.3005)."}, "notes": ["The bands, and so the gap, were made self-consistent with spin–orbit coupling, with no atom moved.", "The remaining notes are on the crystal's structure and ground state.", "Without spin–orbit coupling, the gap in r²SCAN+rVV10 of a compound of Pb, Bi or Po can be far wider than the real one, as it is in PbTe and Bi₂Te₃.", "With spin–orbit coupling a gap in r²SCAN+rVV10 is usually too narrow, so it needn't be nearer the real one than the gap without."], "values": {"r²SCAN_gap_without_the_coupling_eV": 0.12, "r²SCAN_gap_with_the_coupling_eV": 0.0}, "structure": {"cell": {"a": 4.833, "c": 5.346}, "sites": [["Ba", "1a", 0, 0, 0], ["In", "1b", "1/3", "2/3", 0.4244], ["Pb", "1c", "2/3", "1/3", 0.5799], ["H", "1b", "1/3", "2/3", 0.0646]], "relaxed_in": "r²SCAN+rVV10", "starting_structure": "a calculated one from the Alexandria database"}, "ground_state": {"method": "r²SCAN+rVV10", "program": "dft", "energy_above_hull_meV_per_atom": 4, "magnetic_order": "none"}, "notes_on_the_results": {"notes": ["With the coupling any gap is under 0.05 eV in this functional, so there are no band edges to tell of."]}, "run_times": {"this_property": ["r²SCAN single point, 2 runs (4 atoms): 5 s (5×5×5 k-mesh) and 9 s (448 k-points) on 4 vCPUs (AMD EPYC).", "r²SCAN single point with band energies, 3 runs (4 atoms, 288 k-points): from 6 s (bands at 3 k-points) to 14 s (bands at 132 k-points) on 4 vCPUs (AMD EPYC), summing to 28 s.", "r²SCAN+SOC single point with band energies (4 atoms, 144 k-points, with a search for the band edges over many further k-points): 11 s on 16 vCPUs (AMD EPYC).", "Together these used 5.7 vCPU-minutes."]}}